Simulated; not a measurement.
{"formula": "BaZnTeO5", "space_group": "C2/c", "property": "elastic stiffness", "method": {"name": "r²SCAN, from the stresses under small strains with the atoms relaxed, at 0 K", "program": "dft", "known_error": "In our tests of r²SCAN on semiconductors and insulators without moments, the bulk modulus was typically 6% from the measured one (167 crystals), and the shear modulus 4%, mostly too high (57)."}, "notes": ["The values leave out spin–orbit coupling.", "The remaining notes are on the crystal's structure and ground state.", "The gap of an oxide of Zn, Cd, In or tetravalent Sn in r²SCAN is often half the real one."], "caution": "Some of these results are doubtful; see the notes after them.", "values": {"bulk_modulus_GPa": null, "shear_modulus_GPa": null, "young_modulus_GPa": null, "poisson_ratio": null, "elastically_stable": null, "elastic_constants_GPa": null, "density_g_per_cm3": 5.91}, "structure": {"cell": {"a": 6.968, "b": 9.608, "c": 7.46, "beta": 112.56}, "sites": [["Ba", "4e", 0, 0.337, 0.25], ["Zn", "4e", 0, 0.6939, 0.25], ["Te", "4a", 0, 0, 0], ["O", "4e", 0, 0.0599, 0.25], ["O", "8f", 0.0904, 0.1853, 0.587], ["O", "8f", 0.2153, 0.4384, 0.9203]], "relaxed_in": "r²SCAN", "starting_structure": "a calculated one from the Alexandria database"}, "ground_state": {"method": "r²SCAN", "program": "dft", "energy_above_hull_meV_per_atom": 26, "magnetic_order": "none"}, "notes_on_the_results": {"notes": ["A strain of about 1% moves atoms by up to 0.35 Å, and that cell ends about 3 meV per atom below the relaxed crystal. So the crystal is unstable, or only a small barrier keeps it from a lower structure, and there are no reliable elastic constants. Atoms of the site O1, counting that element's sites in the structure's order, move furthest, one of them roughly along [201], under the strain ε₂ = −1%, ε₄ = +1.5% (x along a and y in the plane of a and b).", "A linear fit to the stresses all the same gives, in GPa, C₁₁ = 148, C₁₂ = 47.7, C₁₃ = 80.2, C₂₂ = 160, C₂₃ = 69.8, C₃₃ = 208, C₄₄ = −114, C₅₅ = 63.3, C₆₆ = 17.1, C₁₅ = 54.8, C₂₅ = 11.6, C₃₅ = −15.0, C₄₆ = −47.6 (atoms relaxed under strains of about 1%, x along a and y in the plane of a and b). By those the crystal would be mechanically unstable, but such a fit can't show that it is. These numbers may be far off, and don't count as results.", "That fit includes the lower structure's stress, so its numbers aren't this crystal's."]}, "run_times": {"this_property": ["r²SCAN relaxation in a fixed cell for the elastic constants, 8 runs (16 atoms, 84 k-points): from 12 s (5 steps) to 33 s (7 steps) on 16 vCPUs (AMD EPYC), summing to 2.7 min."]}}